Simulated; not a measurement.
{"formula": "Bi2O2(TeO3)", "space_group": "Aem2", "property": "point defect", "of": {"defect": "O vacancy", "site": ["O", "4a", 0, 0, 0.2671]}, "method": {"name": "r²SCAN+rVV10 supercell at one k-point, searched from several starting structures in PBEsol, corrected for its size, and set against HSE06's band edges", "program": "VASP 6.6.1, with our DFT code for the band edges and the permittivity, and pydefect 0.10.1 for the correction", "known_error": "Seven anion vacancies' levels were 0.6 eV from measured ones on average; formation energies were 0.5 eV off for Schottky and Frenkel pairs, nearly all in halides, and a like calculation of neutral oxygen vacancies was 0.8 eV off."}, "notes": ["In such a compound of Bi, HSE06's gap may be too wide as well as too narrow, and the levels' depths err with it. The edges' error also passes into the formation energies of charged states, and of those with a shallow or localised carrier.", "The remaining notes are on the crystal's structure and ground state.", "Without spin–orbit coupling, a wide gap in r²SCAN+rVV10 of an oxide of Bi is typically within about 10% of the measured edge of absorption."], "caution": "Some of these results are doubtful; see the notes after them.", "values": {"host_band_gap_eV": 3.14, "stable_charges": [2, 0], "further_charges_may_be_stable": true, "transition_levels": [{"charges": "+2/0", "above_valence_band_eV": 2.47, "below_conduction_band_eV": 0.67}], "formation_energy_with_fermi_level_at_valence_band_top_eV": {"+2": -3.02, "0": 1.93}, "formation_energy_with_fermi_level_in_mid_gap_eV": 0.13, "growth_for_these_energies": {"favours_the_defect": "most", "chemical_potentials_from_elements_at_0_K_eV": {"O": -1.84}, "in_equilibrium_with": ["solid Bi₂O₂Te from the Materials Project"]}, "opposite_growth": {"chemical_potentials_from_elements_at_0_K_eV": {"O": -1.58}, "in_equilibrium_with": ["solid Bi₆Te₂O₁₅", "solid Bi₂O(TeO₃)₂ from the Materials Project"], "adds_to_formation_energy_eV": 0.26}}, "structure": {"cell": {"a": 11.542, "b": 16.442, "c": 5.497}, "sites": [["Bi", "4c", 0.1208, 0.25, 0], ["Bi", "4c", 0.3763, 0.25, 0.4822], ["Bi", "8d", 0.1088, 0.085, 0.4682], ["Te", "8d", 0.3685, 0.0797, 0.9602], ["O", "4a", 0, 0, 0.2671], ["O", "4c", 0.2095, 0.25, 0.3492], ["O", "8d", 0.0186, 0.1606, 0.1884], ["O", "8d", 0.2349, 0.0454, 0.1216], ["O", "8d", 0.2965, 0.1593, 0.7682], ["O", "8d", 0.4336, 0.1449, 0.2061]], "relaxed_in": "r²SCAN+rVV10", "starting_structure": "a measured one from the Crystallography Open Database"}, "ground_state": {"method": "r²SCAN+rVV10", "program": "our DFT code", "energy_above_hull_meV_per_atom": 0, "magnetic_order": "none"}, "notes_on_the_results": {"notes": ["Charges from +2 to 0 were calculated, in a supercell of 96 atoms whose images lie 11.5 Å apart. There, at one mean-value k-point, away from Γ, VASP relaxed eight defect structures with PBEsol, and then, with r²SCAN+rVV10, the best at each charge that the defect held. A relaxation stops, often at its first step in the second functional, once it is predicted to gain under 4 meV more in the first or 8 meV in the second, and that gain is counted. One that runs out of steps may have up to 50 meV left. The size correction (after Kumagai and Oba) uses a static permittivity of 17 to 51 by axis. Of three sites it is on the one that is lowest at a charge of +2, by 0.37 and 1.03 eV in PBEsol. Its other charges were started only there, and on another site its levels may differ. Of the six sites that O has, only three were calculated.", "Aligned by the mean electrostatic potential, HSE06's valence-band top lies 0.45 eV below r²SCAN+rVV10's, and its conduction-band bottom 0.23 eV above r²SCAN+rVV10's, whose gap is 2.47 eV with the supercell's settings. These values leave out spin–orbit coupling, which narrows the ground state's gap by 0.07 eV. Unless it is said below, a deep level stays put while those edges move, so its depth changes by that edge's shift.", "The level (+2/0) takes more than one electron at once (negative U), and there the charge +1 lies 0.15 eV higher with its electron self-trapped (and its self-interaction taken out).", "At a charge of +2, its 4 nearest Bi (at first 2.18 to 2.50 Å away) move about 0.3 Å outwards. At a charge of 0, its 4 nearest Bi (at first 2.18 to 2.50 Å away) move by up to 0.2 Å outwards and 0.3 Å inwards.", "The following capture's numbers are only for information, and aren't settled, since one of its two states is never stable. At a charge of +1 the defect can capture a hole from the valence-band top, which frees 2.62 eV. The atoms then move, by 10.6 amu^½ Å in mass-weighted distance, and give 1.40 eV to phonons, so the emission peaks at 1.22 eV. Of that relaxation, 0.26 eV is the correction for the cell's size, mostly for the ions' polarisation beyond it. The motion and its forces are only those within the cell. By the forces that set off that motion, the phonons' mean energy is 30 meV, and so the Huang–Rhys factor is 47. That makes the band 0.48 eV wide at half its height in the cold, and 0.67 eV at 300 K. The two states' parabolas cross 0.27 eV up, which is the classical barrier to capture without light. Any error in HSE06's gap passes into these energies. This capture is at the level (+2/+1), 2.62 eV above the valence-band top and 0.52 eV below the conduction-band bottom. That isn't among the levels above, since the state at a charge of +1 misses being stable by 0.15 eV where it comes nearest. In that state the electron traps itself. 57% of its orbital is on one Bi. The Bi's 5 bonds to O, of 2.24 to 2.51 Å, lengthen by between 0.05 and 0.99 Å. The Bi moves 0.69 Å relative to those neighbours.", "No run was made at a negative charge, since the search stops where PBEsol shows no level of the defect's own for more electrons, so such a state isn't ruled out.", "A separate search, for the crystal's neutral vacancies, which our DFT code relaxed from a learned potential's guesses, found this defect lower, with a formation energy at the valence-band top of 0.90 eV at a charge of 0, though perhaps on another site. So a stable charge or a level may be missing or wrong here.", "With the Fermi level at the valence-band top, the formation energy is −0.40 eV at a charge of +1. By these runs that charge is never stable.", "O₂ is taken as no richer than at 1000 K and 1 bar, and all else is at 0 K. With the Fermi level less than 1.51 eV above the valence-band top its energy is below zero, so it would form until it had pushed the Fermi level back."]}, "run_times": {"this_property": ["Our DFT code, r²SCAN single point (32 atoms, 24 k-points): 40 s on 4 vCPUs (Intel Xeon 6975P-C).", "Our DFT code, r²SCAN single point (32 atoms, 96 k-points): 19 s on 16 vCPUs (AMD EPYC).", "Our DFT code, r²SCAN single point with band energies, 3 runs (32 atoms): from 35 s (48 k-points, bands at 4 k-points) to 1.9 min (24 k-points, bands at 28 k-points) on 4 vCPUs, summing to 3.4 min.", "Our DFT code, HSE06 single point with band energies (32 atoms, 24 k-points, bands at 1 k-point): 2.4 min on 32 vCPUs (AMD EPYC).", "Our DFT code, r²SCAN DFPT Γ-point phonons, permittivity and Born charges with their ground state (32 atoms, 45 k-points, further k-points of its own for the field's response): 11 s on one H100 GPU.", "Our DFT code, r²SCAN DFPT Γ-point phonons with their ground state (32 atoms, 120 k-points): 6.2 min on 16 vCPUs (AMD EPYC).", "pydefect, finite-size charge corrections, 10 runs: 2 to 9 s each on 4 vCPUs, summing to 35 s.", "Its runs, timed or not, include those on the perfect crystal, and any on an element, but not those behind its hull of competing phases."]}}